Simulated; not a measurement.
{"formula": "ThMn12", "space_group": "I-4m2", "property": "electric field gradients and quadrupole couplings", "method": {"name": "r²SCAN", "program": "dft", "known_error": "In our tests on 74 crystals, none a known magnet or with a U, 83 quadrupole couplings lay typically 10% from the measured ones, but small ones can be far off, and in four salts with nearly degenerate d orbitals Fe's Mössbauer splittings were mostly 1.6 to 3 times too large."}, "notes": ["The gradients are for atoms at rest. Vzz is the tensor's principal value of largest size. A coupling is the size of eQVzz/h, for the isotope's tabulated quadrupole moment Q (Stone, IAEA, INDC(NDS)-0833, 2021). A site's number counts its element's sites in the structure's order.", "Spin–orbit coupling is left out, which can move the gradients at and beside Th. In our tests it moved some heavy elements' by next to nothing, and Bi's in Bi₂Se₃ by over half.", "We haven't compared a gradient at Th with measurement, so the known error doesn't cover it.", "The gradients are those of the magnetic state, whose order, uneven filling of the orbitals or slight distortion can give a site a gradient or an asymmetry that the structure's symmetry forbids. Where it makes a site's atoms differ, the largest is given. An NQR line leaves out the hyperfine field of that order, which would split it.", "The remaining notes are on the crystal's structure and ground state.", "A non-collinear magnetic order, of which none was calculated, may be lower.", "r²SCAN can give a metal moments that are too large, or that the real one lacks, and can choose the wrong order.", "r²SCAN's large moments on Mn made several metals' volumes over 5% too large in our tests."], "caution": "Some of these results are doubtful; see the notes after them.", "values": {"sites": {"Th": {"Vzz_1e21_V_per_m2": 14.9, "asymmetry": 0.0, "isotope": "229Th", "quadrupole_coupling_size_MHz": 1118, "highest_NQR_line_MHz": 335}, "Mn1": {"Vzz_1e21_V_per_m2": -2.41, "asymmetry": 0.12, "Vzz_axis": "at 48° to its shortest bond (to Mn)", "isotope": "55Mn", "quadrupole_coupling_size_MHz": 19.2, "highest_NQR_line_MHz": 5.75}, "Mn2": {"Vzz_1e21_V_per_m2": -2.55, "asymmetry": 0.76, "Vzz_axis": "at right angles to c", "isotope": "55Mn", "quadrupole_coupling_size_MHz": 20.3, "highest_NQR_line_MHz": 5.59}, "Mn3": {"Vzz_1e21_V_per_m2": 2.71, "asymmetry": 0.39, "Vzz_axis": "at 45° to its shortest bond (to Mn)", "isotope": "55Mn", "quadrupole_coupling_size_MHz": 21.6, "highest_NQR_line_MHz": 6.3}}}, "structure": {"cell": {"a": 9.111, "c": 5.092}, "sites": [["Th", "2a", 0, 0, 0], ["Mn", "8h", 0.2464, 0.7464, 0.25], ["Mn", "8i", 0.2298, 0, 0.529], ["Mn", "8i", 0.3528, 0, 0.0407]], "relaxed_in": "r²SCAN", "starting_structure": "a calculated one from the Materials Project"}, "ground_state": {"method": "r²SCAN", "program": "dft", "energy_above_hull_meV_per_atom": 19, "magnetic_order": "antiferromagnetic", "kind_of_order_is_decided_in_this_method": false}, "notes_on_the_results": {"notes": ["By Löwdin's projections, Mn1's d orbitals hold 5.65 electrons, and dxy + dx²−y² − (dxz + dyz)/2 − dz² is −0.05, with z along the axis of Vzz; Mn2's d orbitals hold 5.55 electrons, and dxy + dx²−y² − (dxz + dyz)/2 − dz² is −0.08, with z along the axis of Vzz; Mn3's d orbitals hold 5.58 electrons, and dxy + dx²−y² − (dxz + dyz)/2 − dz² is +0.03, with z along the axis of Vzz. These counts move charge from anions to cations, so they compare only between sites with like neighbours, and to about 0.03 electron. A positive imbalance makes Vzz more positive, but uneven p orbitals, which aren't counted, often outweigh it.", "At Th, a coarser mesh of k-points may change the gradient by up to a quarter, or by 0.04 × 10²¹ V/m² where it is small.", "The remaining notes are on the crystal's structure and ground state.", "The crystal's relaxation began in space group I4/mmm with 13 atoms in the primitive cell, and didn't keep that symmetry.", "The magnetic order is undecided, since the lowest states are too close to rank with confidence.", "Against the structure on which the magnetic orders were first compared, the lowest one's relaxation strains the crystal by up to 1.4% and shifts atoms by up to 0.21 Å."]}, "run_times": {"this_property": ["r²SCAN single point with electric field gradients, 2 runs (26 atoms, spin-polarised): 55 s (128 k-points) and 73 s (250 k-points) on 16 vCPUs (AMD EPYC).", "r²SCAN single point (26 atoms, 250 k-points, spin-polarised): 1.9 min on 16 vCPUs (AMD EPYC).", "Together these used 64 vCPU-minutes."]}}